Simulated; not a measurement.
{"formula": "CsAg2IrCl8", "space_group": "P-1", "property": "electric field gradients and quadrupole couplings", "method": {"name": "r²SCAN+rVV10", "program": "dft", "known_error": "These runs use the DFT code's usual PAW data, as the ground state did."}, "notes": ["The gradients are for atoms at rest. Vzz is the tensor's principal value of largest size. A coupling is the size of eQVzz/h, for the isotope's tabulated quadrupole moment Q (Stone, IAEA, INDC(NDS)-0833, 2021). A site's number counts its element's sites in the structure's order.", "Spin–orbit coupling is left out, which can move the gradients at and beside Ir. In our tests it moved some heavy elements' by next to nothing, and Bi's in Bi₂Se₃ by over half.", "The gradients are those of the magnetic state, whose order, uneven filling of the orbitals or slight distortion can give a site a gradient or an asymmetry that the structure's symmetry forbids. Where it makes a site's atoms differ, the largest is given. An NQR line leaves out the hyperfine field of that order, which would split it.", "The gradient at Ir depends on how its open d shell is filled, which spin–orbit coupling, left out here, can change. In our tests on four salts of Fe with nearly degenerate d orbitals, the splittings were mostly 1.6 to 3 times too large.", "The remaining notes are on the crystal's structure and ground state.", "Without a U, r²SCAN+rVV10 can turn an insulating oxide or halide with moments into a metal.", "The magnetic orders were compared without spin–orbit coupling, which is strong on Ir, and can change which is lowest.", "r²SCAN+rVV10 can give a metal moments that are too large, or that the real one lacks, and can choose the wrong order."], "caution": "Some of these results are doubtful; see the notes after them.", "structure": {"cell": {"a": 6.304, "b": 6.52, "c": 8.004, "alpha": 75.8, "beta": 84.73, "gamma": 90.98}, "sites": [["Cs", "1a", 0, 0, 0], ["Ag", "2i", 0.4434, 0.5031, 0.2195], ["Ir", "1g", 0, 0.5, 0.5], ["Cl", "2i", 0.0872, 0.5361, 0.7698], ["Cl", "2i", 0.254, 0.7662, 0.3666], ["Cl", "2i", 0.2624, 0.2542, 0.4992], ["Cl", "2i", 0.4906, 0.2205, 0.0612]], "relaxed_in": "r²SCAN+rVV10", "starting_structure": "a calculated one from the Alexandria database"}, "values": {"sites": {"Cs": {"Vzz_1e21_V_per_m2": 5.76, "asymmetry": 0.58, "isotope": "133Cs", "quadrupole_coupling_size_MHz": 0.477, "highest_NQR_line_MHz": 0.099}, "Ag": {"Vzz_1e21_V_per_m2": 1.11, "asymmetry": 0.98}, "Ir": {"Vzz_1e21_V_per_m2": 12.3, "asymmetry": 0.56, "Vzz_axis": "at 61° to its shortest bond (to Cl)", "isotope": "191Ir", "quadrupole_coupling_size_MHz": 243, "highest_NQR_line_MHz": 128}, "Cl1": {"Vzz_1e21_V_per_m2": 20.2, "asymmetry": 0.32, "isotope": "35Cl", "quadrupole_coupling_size_MHz": 39.9, "highest_NQR_line_MHz": 20.3}, "Cl2": {"Vzz_1e21_V_per_m2": 16.2, "asymmetry": 0.84, "isotope": "35Cl", "quadrupole_coupling_size_MHz": 32.1, "highest_NQR_line_MHz": 17.8}, "Cl3": {"Vzz_1e21_V_per_m2": 16.2, "asymmetry": 0.86, "isotope": "35Cl", "quadrupole_coupling_size_MHz": 32.0, "highest_NQR_line_MHz": 17.9}, "Cl4": {"Vzz_1e21_V_per_m2": -11.7, "asymmetry": 0.26, "isotope": "35Cl", "quadrupole_coupling_size_MHz": 23.0, "highest_NQR_line_MHz": 11.6}}}, "ground_state": {"method": "r²SCAN+rVV10", "program": "dft", "energy_above_hull_meV_per_atom": 45, "magnetic_order": "ferromagnetic", "kind_of_order_is_decided_in_this_method": false}, "notes_on_the_results": {"notes": ["By Löwdin's projections in the DFT code, Ir's d orbitals hold 7.48 electrons, and dxy + dx²−y² − (dxz + dyz)/2 − dz² is +0.18, with z along the axis of Vzz. These counts move charge from anions to cations, so they compare only between sites with like neighbours, and to about 0.03 electron. A positive imbalance makes Vzz more positive, but uneven p orbitals, which aren't counted, often outweigh it.", "The gradient at Ir is less sure than the known error says.", "At Cs, Ag, Cl1, Cl2, Cl3 and Cl4, a coarser mesh of k-points may change the gradient by up to a quarter, or by 0.04 × 10²¹ V/m² where it is small.", "Where the asymmetry is near 1, Vzz's sign and axis say little.", "The remaining notes are on the crystal's structure and ground state.", "The magnetic order is undecided, since the lowest states are too close to rank with confidence.", "Spin–orbit coupling takes the ground state's density of states at the Fermi level from 0.41 to 0.51 per eV per atom."]}, "run_times": {"this_property": ["r²SCAN+rVV10 single point with electric field gradients (12 atoms, 630 k-points, spin-polarised): 2.0 min on 16 vCPUs (Intel Xeon).", "r²SCAN+rVV10 single point with electric field gradients on a coarser k-mesh as a check (12 atoms, 288 k-points, spin-polarised): 1.7 min on 16 vCPUs (Intel Xeon).", "r²SCAN+rVV10 single point (12 atoms, 288 k-points, spin-polarised): 3.1 min on 16 vCPUs (Intel Xeon).", "Together these used 1.8 vCPU-hours."]}}